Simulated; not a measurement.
{"formula": "PdCu6Zn2", "space_group": "Immm", "property": "optical response and colour of a metal", "method": {"name": "r²SCAN", "program": "dft", "known_error": "In our tests on 21 metals, its reflectance near 633 nm missed the measured one by 4 percentage points in the median, but by 19 to 28 in copper, TiN and AuAl₂, and in an earlier test by 38 in VN."}, "notes": ["The spectrum is that of independent particles, without local fields or spin–orbit coupling. The free electrons' damping isn't calculated, but taken as 0.1 eV. The transitions between bands are smeared by 0.1 eV, and their lifetimes, which would smooth peaks and dips, are left out.", "A reflectance is a flat surface's at normal incidence, and the colour is that of its mirror reflection in daylight. They and ε are means over polarisations. The film is free-standing and has that mean ε, and the sunlight is AM1.5G. The sphere is far smaller than the wavelength, and a value for a range is a mean over photon energy.", "r²SCAN puts the filled d bands of Cu too high, so any transitions from them begin too low, in a true metal by some tenths of an eV.", "The lowest plasmon is taken as the first energy at which ε₁ rises through zero with an ε₂ under 2, or under 5 if that zero is sharp. The strongest peak of energy loss can lie far higher. Over 8 eV ε₁ often grazes zero, so the plasmon can be many eV wide, and another zero could have counted. Its energy hasn't been tested against measurement."], "structure": {"cell": {"a": 2.658, "b": 7.827, "c": 10.646}, "sites": [["Pd", "2a", 0, 0, 0], ["Cu", "4g", 0, 0.3341, 0], ["Cu", "8l", 0, 0.3295, 0.3312], ["Zn", "4i", 0, 0, 0.3331]], "relaxed_in": "r²SCAN", "starting_structure": "a calculated one from the Alexandria database"}, "values": {"unscreened_plasma_energy_of_free_electrons_eV": 7.33, "least_unscreened_plasma_energy_over_polarisations_eV": 6.97, "polarisation_of_plasmon_and_onset": "none, as they are those of the mean ε", "lowest_plasmon_eV": 10.33, "interband_onset_eV": null, "reflectance_percent": {"450 nm": 62, "550 nm": 69, "633 nm": 75, "650 nm": 76}, "permittivity_at_633_nm": {"ε1": -15, "ε2": 11}, "interband_ε2": {"0.5 eV": 77, "0.75 eV": 36, "1 eV": 28, "1.25 eV": 18, "1.5 eV": 14, "2 eV": 10, "3 eV": 7.0, "5 eV": 6.5}, "plasmonic_quality_−ε1/ε2_at_633_nm": 1.3, "colour_CIELAB": {"L*": 87, "a*": 2, "b*": 6, "C*": 7}, "sunlight_absorbed_by_an_opaque_piece_percent": 22, "daylight_through_a_10_nm_film_percent": 33, "width_of_hyperbolic_range_eV": 0.0, "absorption_of_a_small_sphere_in_water_um2_per_um3": {"400 to 700 nm": 23, "700 to 1350 nm": 2.4}, "mean_interband_ε2_from_800_to_2500_nm": 31}, "ground_state": {"method": "r²SCAN", "program": "dft", "energy_above_hull_meV_per_atom": 77, "magnetic_order": "none"}, "notes_on_the_results": {"notes": ["The free electrons' plasma energy is 7.33 eV (7.0 along a, 7.5 along b and 7.5 along c). With the transitions between bands, the lowest plasmon lies at 10.33 eV, where the mean ε₁ rises through zero and ε₂, with the free electrons' part, is 1.9.", "The mean ε₂ of the transitions between bands is already over 1 at 0.3 eV, the lowest energy that is looked at, so no onset is given. A clear window, in which it stays under 1 just above the plasmon, is looked for only where the plasmon lies under 5 eV.", "The absorption of a small sphere of it in water has no strong, clear peak between 0.5 and 5 eV, but rises to 78 μm² per μm³ by 5 eV. The sphere's plasmon needs ε₁ near −3.5 and a small ε₂."]}, "run_times": {"this_property": ["r²SCAN single point with independent-particle optics (9 atoms, 576 k-points, 288-point k-mesh for the optics, 122 bands, k·p interpolation between the k-points): 2.6 min on 4 vCPUs (Intel Xeon)."]}}